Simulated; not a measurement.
{"formula": "Bi3Se4", "space_group": "R-3m", "property": "dilute substitutional solute", "of": {"solute": "Cu"}, "method": {"name": "r²SCAN+rVV10 supercell, relaxed in a fixed cell and corrected for its strain", "program": "dft", "known_error": "In pure non-magnetic metals, plain r²SCAN missed 22 measured heats of solution by 0.13 eV on average and up to 0.5, 32 changes of volume by 0.6 Å³ and up to 3.8, with transition metals' the worst, and 18 bindings with a vacancy by 0.07 eV and up to 0.2, and all three heats at saturation were 0.3 to 0.7 eV too high; no compound was checked."}, "notes": ["One atom of Cu took the place of one of Se or Bi in a supercell of 49 atoms that repeats every 11.4 Å, and the atoms were relaxed in the fixed cell. Each of four unlike sites was calculated.", "An element's sites are numbered in the order in which the structure lists them.", "The values leave out spin–orbit coupling."], "structure": {"cell": {"a": 4.325, "c": 37.706}, "sites": [["Bi", "3a", 0, 0, 0], ["Bi", "6c", 0, 0, 0.4281], ["Se", "6c", 0, 0, 0.1313], ["Se", "6c", 0, 0, 0.2905]], "relaxed_in": "r²SCAN+rVV10", "starting_structure": "a calculated one from the Materials Project"}, "values": {"replaces": "Se", "site": ["Se", "6c", 0, 0, 0.2905], "heat_of_solution_from_its_element_eV": -0.8, "chemical_potential_of_the_replaced_atom_for_that_heat_from_its_element_eV": -0.73, "heat_of_solution_at_saturation_eV": -0.8, "change_of_volume_Å3_per_solute_atom": -21.1}, "ground_state": {"method": "r²SCAN+rVV10", "program": "dft", "energy_above_hull_meV_per_atom": 76, "magnetic_order": "none"}, "notes_on_the_results": {"notes": ["Its heat of solution on Se2 is −0.80 eV, counted from fcc Cu (space group Fm-3m), so dissolving it gives off heat. By these energies the host lies above a mixture of other phases, and so can't grow in equilibrium. The conditions that those would set stand in for its growth, with a chemical potential, counted from the element at 0 K, of −0.73 eV for Se. The heat would be −0.22 eV on Bi2, −0.08 eV on Bi1 and 0.58 eV on Se1. None of the compounds of Cu that were calculated would form first in that growth, so the heat at saturation is the same. With little or no cost even then, it may dissolve far beyond the dilute limit, or form a compound that isn't listed. The host lies 76 meV per atom above its competing phases of other formulas, and is taken as level with them for the chemical potentials, which is a convention: setting them by the host and some of those phases could move a heat by many times that much.", "With the Cu on Se2, relaxing moves the nearest atoms: 6 Bi by 0.38 Å inwards on average. The Cu ends 0.16 Å off the site, and as nearest neighbours has 6 Bi at 2.65 to 2.73 Å. By the cell's stress and the host's bulk modulus, each atom of Cu would shrink the crystal by 21.1 Å³, or 73% of a mean atom's volume. For the fixed cell's strain, 0.04 eV has been taken off its energy there. For a large misfit, larger cells changed the heats by up to 0.2 eV in our three tests, and may change them by more. The Cu has next to no moment.", "On Bi2 the Cu would change the volume by −18.7 Å³, ends 0.96 Å off the site, and has 3 Se at 2.39 Å. On Bi1 it would change the volume by −20.8 Å³, ends 0.62 Å off the site, and has 4 Se at 2.53 to 2.56 Å. On Se1 it would change the volume by −22.1 Å³, and has 1 Se at 2.42 Å and 3 Bi at 2.66 to 2.70 Å.", "No site between the atoms was calculated. Each cell was relaxed again after the Cu had been pushed 0.3 Å off its place, so that no symmetry could hold it. That lowered the cell's energy by 0.05 eV for the lone Cu on Bi1, and the results above are for that form. A lower form may still have been missed. Zero-point motion and the entropy of vibrations are left out."]}, "run_times": {"this_property": ["Choice of a supercell: 3 s on 16 vCPUs (AMD EPYC).", "r²SCAN+rVV10 single point (7 atoms, 840 k-points): 48 s on 16 vCPUs (AMD EPYC).", "r²SCAN+rVV10 single point, 12 runs: from 34 s (7 atoms, 840 k-points) to 4.9 min (49 atoms, 120 k-points) on 16 vCPUs (AMD EPYC), summing to 30 min.", "r²SCAN+rVV10 relaxation in a fixed cell, 13 runs (49 atoms, 18 k-points): from 59 s (5 steps) to 3.2 min (13 steps) on 16 vCPUs (AMD EPYC), summing to 23 min.", "Together these used 14 vCPU-hours.", "Its runs, timed or not, include those on the perfect crystal, but not any shared ones behind its elements' energies and its competing phases."]}}